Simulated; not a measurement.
{"formula": "C20H22Mo2N2O8", "space_group": "P-1", "property": "relaxed structure and formation energy", "method": {"name": "r²SCAN+rVV10", "program": "dft", "known_error": "On molecular and organic crystals with hydrogen in our tests, none with a Hubbard U, it put 14 formation energies 0.1 eV per atom below their measured enthalpies, and made volumes 5% too small, on average. Its competing phases and elements may have used one too. Put on one zero, their energies agreed within 0.13 meV per atom in nine of ten, but about one magnetic run in fifty ended in another state."}, "notes": ["The hull is built from a list of measured and predicted phases of these elements, in the same method. Most of those were relaxed by a learned potential and then loosely by DFT, which in a few left the potential's cell as it was.", "In our tests the cohesive energies of 22 transition metals missed by 0.4 eV per atom on average, and a compound carries its elements' errors in proportion.", "The formation energy leaves out zero-point energy, which matters with so much hydrogen.", "An organic compound can lie far above the hull and still keep, since its bonds change only over high barriers.", "The groups are judged by their atoms' distances, and leave out bonds to metals.", "A label such as H1 counts that element's sites, in the structure's order.", "The formation energy is relative to N₂ molecules, H₂ molecules, bcc Mo, graphite and O₂ molecules.", "Our list of phases has no other structure of this formula, so none was compared."], "caution": "Some of these results are doubtful; see the notes after them.", "structure": {"cell": {"a": 7.475, "b": 8.306, "c": 9.578, "alpha": 99.14, "beta": 112.93, "gamma": 102.27}, "sites": [["N", "2i", 0.2499, 0.1902, 0.29], ["H", "2i", -0.0142, 0.118, 0.0838], ["H", "2i", 0.0445, 0.5047, 0.8284], ["H", "2i", 0.0824, 0.4577, 0.356], ["H", "2i", 0.1355, 0.2797, 0.9417], ["H", "2i", 0.2218, 0.5819, 0.273], ["H", "2i", 0.2991, 0.8633, 0.176], ["H", "2i", 0.2996, 0.5367, 0.6328], ["H", "2i", 0.3204, 0.4065, 0.8388], ["H", "2i", 0.3817, 0.7849, 0.035], ["H", "2i", 0.4028, 1.0032, 0.0837], ["H", "2i", 0.4745, 0.7239, 0.5146], ["Mo", "2i", 0.0605, 0.0714, 0.4388], ["C", "2i", 0.0579, 0.7108, 0.3671], ["C", "2i", 0.083, 0.552, 0.2891], ["C", "2i", 0.1454, 0.1935, 0.1412], ["C", "2i", 0.23, 0.287, 0.063], ["C", "2i", 0.3789, 0.0733, 0.7404], ["C", "2i", 0.4124, 0.8931, 0.1315], ["C", "2i", 0.4339, 0.3902, 0.1438], ["C", "2i", 0.446, 0.2842, 0.3661], ["C", "2i", 0.4646, 0.499, 0.9235], ["C", "2i", 0.4578, 0.6134, 0.7004], ["O", "2i", 0.0191, 0.2967, 0.5353], ["O", "2i", 0.1069, 0.8488, 0.3311], ["O", "2i", 0.2255, 0.9833, 0.7508], ["O", "2i", 0.3566, 0.1355, 0.6235]], "relaxed_in": "r²SCAN+rVV10", "before_relaxation": {"source": "a measured one from the Crystallography Open Database", "space_group": "P-1", "cell": {"a": 7.614, "b": 8.48, "c": 9.714, "alpha": 99.03, "beta": 112.75, "gamma": 103.21}, "sites": [["N", "2i", 0.2382, 0.2038, 0.2859], ["H", "2i", 0.0003, 0.1322, 0.0834], ["H", "2i", 0.0083, 0.4755, 0.8153], ["H", "2i", 0.0308, 0.4644, 0.3391], ["H", "2i", 0.1443, 0.28, 0.9524], ["H", "2i", 0.2155, 0.575, 0.319], ["H", "2i", 0.3354, 0.9341, 0.1879], ["H", "2i", 0.337, 0.5394, 0.6542], ["H", "2i", 0.3435, 0.4141, 0.8552], ["H", "2i", 0.35, 0.7656, 0.0989], ["H", "2i", 0.4194, 0.9394, 0.0604], ["H", "2i", 0.4914, 0.7016, 0.5391], ["Mo", "2i", 0.0588, 0.0662, 0.4363], ["C", "2i", 0.0508, 0.7134, 0.3714], ["C", "2i", 0.0742, 0.5557, 0.2971], ["C", "2i", 0.1374, 0.1998, 0.1376], ["C", "2i", 0.2215, 0.2886, 0.0586], ["C", "2i", 0.3769, 0.0757, 0.7336], ["C", "2i", 0.4138, 0.8877, 0.1426], ["C", "2i", 0.4192, 0.3901, 0.136], ["C", "2i", 0.4318, 0.2977, 0.3569], ["C", "2i", 0.468, 0.4961, 0.9265], ["C", "2i", 0.4739, 0.6068, 0.7113], ["O", "2i", 0.0243, 0.2917, 0.5321], ["O", "2i", 0.0992, 0.8463, 0.3319], ["O", "2i", 0.2288, 0.9914, 0.7493], ["O", "2i", 0.3547, 0.1338, 0.6165]]}}, "values": {"formation_energy_eV_per_atom": -0.395, "energy_above_hull_meV_per_atom": 191, "cohesive_energy_eV_per_atom": 5.02, "band_gap_eV": 0.67, "gap_is_direct": false, "least_direct_gap_eV": 0.68, "density_g_per_cm3": 1.97, "volume_Å3_per_atom": 9.55, "magnetic_order": "none", "covalent_groups_of_non_metals_per_formula_unit": {"C12H10N2": 1, "C2H3O2": 4}, "dimensions_of_bonding": 1, "is_polar": false, "nearest_neighbours_Å": {"H–C": 1.08, "C–O": 1.27, "N–C": 1.34, "C–C": 1.35, "Mo–O": 2.09}, "neighbours": {"N": "2 C at 1.34 Å (118° apart) and 1 Mo at 2.54 Å", "H1, H2, H3, H4, H5, H6, H7, H8, H9, H10 and H11": "1 C at 1.08 to 1.10 Å", "Mo": "4 O (2 at 2.09, 1 at 2.11 and 1 at 2.13 Å), 1 Mo at 2.10 Å and 1 N at 2.54 Å", "C1 and C5": "2 O at 1.27 to 1.28 Å (121° apart) and 1 C at 1.49 to 1.50 Å", "C2 and C6": "3 H at 1.09 to 1.10 Å and 1 C at 1.49 to 1.50 Å", "C3 and C8": "1 H at 1.08 to 1.09 Å, 1 N at 1.34 Å and 1 C at 1.38 Å (N–C–C 123 to 124°)", "C4, C9 and C10": "1 H at 1.08 to 1.09 Å and 2 C at 1.35 to 1.45 Å (C–C–C 119 to 126°)", "C7": "3 C (2 at 1.40 and 1 at 1.45 Å)", "O1, O2, O3 and O4": "1 C at 1.27 to 1.28 Å and 1 Mo at 2.09 to 2.13 Å (C–O–Mo 117 to 119°)"}, "lowest_mixture_of_other_formulas": [{"formula": "C", "share_of_atoms": 0.324}, {"formula": "(NH4)2MoO4", "space_group": "P2_1/c", "share_of_atoms": 0.278, "formation_energy_eV_per_atom": -1.036, "structure_is_from": "the Materials Project"}, {"formula": "CH4", "space_group": "I-43m", "share_of_atoms": 0.232, "formation_energy_eV_per_atom": -0.258, "structure_is_from": "the Materials Project"}, {"formula": "H2O", "space_group": "R-3", "share_of_atoms": 0.111, "formation_energy_eV_per_atom": -1.067, "structure_is_from": "the Materials Project"}, {"formula": "MoO2", "space_group": "P2_1/c", "share_of_atoms": 0.056, "formation_energy_eV_per_atom": -2.156, "structure_is_from": "the Materials Project"}], "energy_above_that_mixture_meV_per_atom": 191}, "measured": ["Measured at 90 K: a = 7.614 Å, b = 8.480 Å, c = 9.714 Å, α = 99.03°, β = 112.75° and γ = 103.21° (Mikuriya et al., X-ray Structure Analysis Online, 2013; COD 1551677). The relaxed volume is 4.8% smaller. In the measured cell, the relaxed fractional coordinates put every atom but H within 0.19 Å of its measured place, and every H within 0.78 Å. A measured place of H is often rough, above all where it was found with X-rays, which hardly see H and put it too near the atom that it is bonded to."], "notes_on_the_results": {"notes": ["DFT reaches this structure both by itself and after a learned potential has taken the relaxation's first steps. No distortion of lower symmetry was looked for, except any that an order of spins or orbitals brings, so the crystal may be unstable against one.", "With a gap as narrow as this crystal's, r²SCAN+rVV10 can put the wrong valley lowest, as it does in Ge.", "The strongest bonds, judged by their lengths, form chains, and the shortest contact between those is H–H at 2.26 Å. Between atoms other than H it is C–C at 3.29 Å.", "No lower state came from starting with parallel or opposed spins.", "The band gap is indirect, from the zone-boundary point k = (−0.5, 0.5, 0.5) to the zone-boundary point k = (0.5, 0, 0). The least direct gap lies at a point near k = (0.29, 0.16, −0.05). Here k is in the reciprocal axes of the conventional cell.", "At its size, the gap in r²SCAN+rVV10 is typically 20 to 40% too narrow, by our tests, and can be under half the real one."]}, "run_times": {"relaxation_and_ground_state": ["The learned potential PET-MAD, first guess at the structure, which DFT may not use (54 atoms): 31 s on 4 vCPUs (Intel Xeon).", "r²SCAN+rVV10 single point, 6 runs (54 atoms): from 9 s (36 k-points, light settings) to 35 s (36 k-points, spin-polarised, light settings) on 16 vCPUs (AMD EPYC), summing to 2.0 min.", "r²SCAN+rVV10 relaxation, 4 runs (54 atoms): from 15 s (45 k-points, 2 steps) to 57 s (36 k-points, 15 steps) on 16 vCPUs (AMD EPYC), summing to 2.1 min.", "r²SCAN+rVV10 single point with band energies, 3 runs (54 atoms, 48 k-points): from 19 s (bands at 30 k-points) to 28 s (bands at 180 k-points) on 16 vCPUs (AMD EPYC), summing to 74 s.", "Together these used 87 vCPU-minutes."]}}